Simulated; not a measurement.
{"title": "Al dissolved in β-W", "series": ["Al in elemental metals, on the host's site", "Guests in β-W, on the host's site"], "method": "Plane-wave PAW DFT in our DFT code, in a neutral periodic cell of the ideal crystal, of fixed size, at 0 K, with no zero-point energy or spin–orbit coupling. The learned potential PET-OMat-S 1.0 proposed starting structures, and gives none of the values. r²SCAN relaxed them with quicker settings: a 2×2×2 k-mesh, a smearing of 0.2 eV, coarser grids, larger cores for a host's late metals, and plane waves that fade out around 390 eV. r²SCAN's energies are single points at those structures, on a 5×5×5 mesh (interpolated from a coarser one) with that cutoff at 390 eV and a search for lower electronic and magnetic states, and are extrapolated from a smearing of 0.1 eV to none. PBEsol, RPBE and optB86b-vdW gave single points on the coarse mesh, with spin only where r²SCAN has moments and with those structures stretched to each one's own lattice, and take r²SCAN's correction for the mesh.", "definitions": "A solution energy is that of putting one guest atom in the crystal, and is positive where that costs energy. The guest comes from face-centred cubic Al. A removed host atom joins the host. A relaxation volume is by how much the defect would swell a free crystal, from the cell's pressure. The strain energy is roughly what that swelling would take off the solution energy, and hasn't been taken off. A route's highest saddle includes the making of any vacancy, and so is its activation energy in equilibrium, along its easiest direction. Routes and sites that aren't listed aren't compared, and may be lower.", "known_errors": "These solution energies haven't been checked against measurements. In metals, solutes' activation energies by vacancies were on average 6% off the measured ones, and their differences 74%. That misses our mark for the differences. In tests, a final mesh 1.6 times as dense moved 9 solution energies by 0.03 eV on average (0.9% of their size, and 0.06 eV at most). Cells of twice the size moved 15 solution energies by 0.05 eV on average (1.4% of their size, and 0.19 eV at most). VASP in our DFT code's place moved 9 solution energies by 0.01 eV on average (0.3% of their size, and 0.03 eV at most).", "host": {"name": "β-W", "structure": "A15 (the β phase)", "space_group": "Pm-3n (223)", "r²SCAN lattice constants, Å": [5.054, 5.054, 5.054], "r²SCAN bulk modulus, GPa": 314, "supercell": "128 sites, at least 14.29 Å from their images"}, "sites": {"on the W site": {"solution energy, eV": {"r²SCAN": 0.08, "PBEsol": 0.12, "RPBE": 0.16, "optB86b-vdW": 0.15}, "agreement": "r²SCAN, PBEsol, RPBE and optB86b-vdW put it from 0.08 to 0.16 eV, a spread of 100% of r²SCAN's value.", "in r²SCAN": {"guest's nearest atoms' distances, Å": {"W": [2.81, 2.81, 2.81, 2.81, 2.81, 2.81, 2.81, 2.81, 2.81, 2.81, 2.81, 2.81]}, "guest's Bader charge, e": 1.58, "guest's Bader volume, Å³": 6.8, "guest's moment, μB": 0.0, "relaxation volume, Å³": -2.6, "those distances in the perfect crystal, Å": {"W": [2.83, 2.83, 2.83, 2.83, 2.83, 2.83, 2.83, 2.83, 2.83, 2.83, 2.83, 2.83]}, "guest's distance from the site, Å": 0.0, "largest move of a host atom, Å": 0.02, "strain energy of the fixed cell, eV": 0.0, "atoms around the guest (x y z from it, Å)": "W 0.00 -2.51 1.27; W 0.00 2.51 1.27; W 0.00 -2.51 -1.27; W 0.00 2.51 -1.27; W -2.51 -1.27 0.00; W 2.51 -1.27 0.00; W -2.51 1.27 0.00; W 1.27 0.00 2.51; W 2.51 1.27 0.00; W -1.27 0.00 -2.51; W 1.27 0.00 -2.51; W -1.27 0.00 2.51", "each Wyckoff site's energy over the lowest, with the quicker settings, eV": [["2a", 0.0], ["6c", 0.28]]}}}, "compared": {"each route's highest saddle over the guest on its lowest site, eV": {"by vacancies": {"r²SCAN": 6.57, "PBEsol": 6.4, "RPBE": 6.05, "optB86b-vdW": 6.17}}}, "run_times": ["r²SCAN relaxation of the perfect supercell, in our DFT code (128 atoms): 149 s on 16 vCPUs (AMD EPYC).", "r²SCAN single points at the full cutoff, on the fine mesh with a search for lower electronic states, and on the coarse mesh, in our DFT code, 2 runs (128 atoms): 1,510 to 1,585 s each on 16 vCPUs (AMD EPYC).", "single points in PBEsol, RPBE, optB86b-vdW, in our DFT code, 2 runs (128 atoms): 244 to 327 s each on 8 vCPUs (AMD EPYC).", "relaxations of a reference crystal or molecule in each functional, in our DFT code, 6 runs (1 to 8 atoms): 4 to 27 s each on 8 vCPUs (AMD EPYC, Intel Xeon).", "a search for single sites' forms with the learned potential PET-OMat-S 1.0, which only proposes structures (128 atoms): 127 s on 4 vCPUs (AMD EPYC).", "r²SCAN relaxations of one site, in our DFT code (128 atoms): 395 s on 8 vCPUs (AMD EPYC)."]}